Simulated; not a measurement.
{"formula": "KGdZnTe3", "space_group": "Cmcm", "property": "relaxed structure and formation energy", "method": {"name": "r²SCAN+rVV10", "program": "dft"}, "notes": ["A learned potential took the relaxation's first steps, and DFT finished it. No distortion of lower symmetry was looked for, except any that an order of spins or orbitals brings, so the crystal may be unstable against one.", "The values with spin–orbit coupling rest on a further run, with no atom moved and the spins started along c. All the others leave it out.", "The hull is built from a list of measured and predicted phases of these elements, in the same method. Most of those were relaxed by a learned potential and then loosely by DFT, which in a few left the potential's cell as it was.", "A label such as Te1 counts that element's sites, in the structure's order.", "The formation energy is relative to bcc K, ferromagnetic hcp Gd, hcp Zn and trigonal Te.", "Our list of phases has no other structure of this formula, so none was compared.", "Its gap is called direct or indirect in the zone of the magnetic cell, which is twice as large as the crystal's primitive cell and folds its bands.", "The gap in r²SCAN+rVV10 is typically 20 to 30% too narrow, by our tests.", "With spin–orbit coupling a gap in r²SCAN+rVV10 is usually too narrow, so it needn't be nearer the real one than the gap without.", "r²SCAN+rVV10 can choose the wrong magnetic order, or give one to a crystal that really has none."], "caution": "Some of these results are doubtful; see the notes after them.", "values": {"formation_energy_eV_per_atom": -1.256, "energy_above_hull_meV_per_atom": 15, "cohesive_energy_eV_per_atom": 3.66, "band_gap_eV": 1.74, "gap_is_direct": false, "least_direct_gap_eV": 1.78, "density_g_per_cm3": 5.45, "volume_Å3_per_atom": 32.75, "magnetic_order": "antiferromagnetic", "kind_of_order_is_decided_in_this_method": true, "net_moment_μB_per_formula_unit": 0.0, "formation_energy_with_spin_orbit_eV_per_atom": -1.248, "band_gap_with_spin_orbit_eV": 1.52, "dimensions_of_bonding": 3, "is_polar": false, "nearest_neighbours_Å": {"Zn–Te": 2.63, "Gd–Te": 3.1, "K–Te": 3.53}, "neighbours": {"K": "8 Te (2 at 3.53, 4 at 3.56 and 2 at 4.08 Å) and 2 Zn at 3.94 Å", "Gd": "6 Te (4 at 3.10 and 2 at 3.11 Å) [GdTe₆ octahedron]", "Zn": "4 Te (2 at 2.63 and 2 at 2.74 Å) [ZnTe₄ tetrahedron]", "Te1": "2 Zn at 2.74 Å (106° apart), 2 Gd at 3.11 Å and 2 K at 3.53 Å", "Te2": "1 Zn at 2.63 Å, 2 Gd at 3.10 Å and 3 K (2 at 3.56 and 1 at 4.08 Å)"}, "shortest_distances_of_other_pairs_Å": {"Gd–Zn": 3.69}, "lowest_mixture_of_other_formulas": [{"formula": "KGdTe2", "space_group": "R-3m", "share_of_atoms": 0.667, "formation_energy_eV_per_atom": -1.638, "structure_is_from": "the Materials Project"}, {"formula": "ZnTe", "space_group": "F-43m", "share_of_atoms": 0.333, "formation_energy_eV_per_atom": -0.534, "structure_is_from": "the Materials Project"}], "energy_above_that_mixture_meV_per_atom": 15}, "structure": {"cell": {"a": 4.381, "b": 15.376, "c": 11.669}, "sites": [["K", "4c", 0, 0.2493, 0.25], ["Gd", "4a", 0, 0, 0], ["Zn", "4c", 0, 0.5367, 0.25], ["Te", "4c", 0, 0.9296, 0.25], ["Te", "8f", 0, 0.3663, 0.564]], "relaxed_in": "r²SCAN+rVV10", "before_relaxation": {"source": "a calculated one, made by putting other elements into a structure from the Materials Project or the Crystallography Open Database and relaxing it with the learned potential PET-OMat", "space_group": "Cmcm", "cell": {"a": 4.449, "b": 15.942, "c": 11.8}, "sites": [["K", "4c", 0, 0.2475, 0.25], ["Gd", "4a", 0, 0, 0], ["Zn", "4c", 0, 0.5343, 0.25], ["Te", "4c", 0, 0.9304, 0.25], ["Te", "8f", 0, 0.3715, 0.564]]}}, "notes_on_the_results": {"notes": ["Through its 6 Te, Gd shares edges with 2 Gd and 4 Zn, and corners with 2 Gd (Gd–Te–Gd 139°). Through its 4 Te, Zn shares edges with 4 Gd, and corners with 2 Zn (Zn–Te–Zn 106°). That count leaves out K.", "Its band edges weren't searched for again with spin–orbit coupling, so its gap with that may be too wide."], "on_the_method": {"known_error": "On compounds with a large volume per atom in our tests, it missed measured formation enthalpies by 0.06 eV per atom and volumes by 1.7% on average. Its competing phases and elements may have used any of our builds. Put on one zero, their energies agreed within 0.13 meV per atom in nine of ten, but about one magnetic run in fifty ended in another state."}}, "run_times": {"relaxation_and_ground_state": ["r²SCAN+rVV10 single point, 7 runs (spin-polarised): from 19 s (12 atoms, 48 k-points, light settings) to 35 s (24 atoms, 12 k-points, light settings) on 4 vCPUs (Intel Xeon), summing to 3.0 min.", "r²SCAN+rVV10 single point, 8 runs (spin-polarised): from 14 s (24 atoms, 12 k-points, light settings) to 68 s (24 atoms, 72 k-points) on 16 vCPUs (Intel Xeon), summing to 3.8 min.", "r²SCAN+rVV10 relaxation (12 atoms, 24 k-points, spin-polarised, 6 steps): 22 s on 16 vCPUs (Intel Xeon).", "r²SCAN+rVV10 single point with band energies, 3 runs (24 atoms, spin-polarised): from 20 s (8 k-points, bands at 10 k-points) to 2.2 min (72 k-points, bands at 62 k-points) on 16 vCPUs (Intel Xeon), summing to 3.4 min.", "r²SCAN+rVV10+SOC single point with band energies (24 atoms, 8 k-points, bands at 10 k-points): 99 s on 16 vCPUs (Intel Xeon).", "Together these used 2.6 vCPU-hours."]}}